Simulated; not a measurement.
{"step": "Ir(Me-amd)(CO)2* → Ir(Me-amd)(CO)* + CO*", "abbreviations": {"Me-amd": "N,N'-dimethylacetamidinate, C4H9N2"}, "face": "IrSi(011)", "about": "Part of a network of reactions for the thermal atomic layer deposition of IrSi on itself. The slab was cut from the crystal at rev-vdW-DF2's lattice (a = 5.556, b = 3.295, c = 6.265 Å), and is 7.4 Å thick, with its lowest 50% of atoms held and Si outermost. In rev-vdW-DF2 it had the lowest surface energy, by only 1 to 3%, of 38 endings of 9 low-index faces that aren't polar, each in its smallest cell, at chemical potentials midway between those of the film's equilibria with its two neighbouring solids. In rev-vdW-DF2's tests of this slab with Cl, CO and an adatom, a finer k-mesh than the energies' moved an energy of adsorption by up to 0.03 eV (1.6%), and more held layers by 0.07 eV (4.1%), where the percentages are of those energies' mean size.", "method": "Plane-wave PAW DFT in our DFT code. rev-vdW-DF2 made the structures and vibrations, from starts that learned potentials proposed, and r²SCAN+rVV10, optB88-vdW and RPBE are single points on those structures. optB88-vdW is close kin to rev-vdW-DF2, so their agreement shows little, and RPBE has no dispersion, so it binds large fragments too weakly. A star marks what is adsorbed. Each fragment is alone in its cell on a clean face, where a film that grows is crowded and rough. Energies are electronic, with no zero-point energy unless they say so. The slab is Ir48Si48, with its lowest 48 atoms held, in a cell of 1.57 nm² by 25 Å, with a dipole correction. Its k-mesh is 2×2 shifted for structures and 2×2 shifted for energies, which are extrapolated from a Gaussian smearing of 0.2 eV. Each energy had a search for lower electronic states. rev-vdW-DF2's also tested for a magnet, and the other methods have spin only where it found one. Wavenumbers are with the slab held still, so by the reduced mass the stretch of a bond to one of its atoms is too low, by up to about half where that atom is much the lighter. Reactants and products are each at their lowest found, and apart, from runs that aren't among those timed here. For a metal complex that any cycle doses, a whole silane, H2, O2, O3 and N2O, that is only among the forms in which it lands from the gas. Free molecules and solids were relaxed in rev-vdW-DF2 too, in cells and meshes of their own, and each method has one cutoff for them and the slab. Atoms count as bonded within 1.22 times the sum of their covalent radii plus 0.1 Å, and hollows of different stacking aren't told apart.", "search": "The learned potential PET-MAD began 18 scans and 40 guesses with the bonds half made, and refined the lowest, which it also tried at 24 other places. Another learned potential climbed from 32 copies of the lowest tops. DFT tried 2 of the lowest paths, and a lower one may exist. Moves between sites and conformers are taken to be faster than the step. One calculator jumped between all these structures, which is the likely cause of any warning on its trajectory's energy.", "known_errors": ["Against 15 barriers of small molecules on Ru, Rh, Ir and NiAl, derived from measurements (three are those of functionals that match molecular beams, one of them RPBE), the mean absolute error was 0.41 eV (46% of the mean size) in rev-vdW-DF2, 0.50 (55%) in r²SCAN+rVV10, 0.35 (39%) in optB88-vdW and 0.16 (18%) in RPBE. On average rev-vdW-DF2 put the 7 from the gas 0.56 eV (77%) too low, the 5 splittings on the surface 0.29 eV (31%) too low and the 3 recombinations 0.28 eV (22%) too high. In rev-vdW-DF2, 29 differences between them of over 0.2 eV (0.87 on average) were 58% off, and 86% had the right sign. So rev-vdW-DF2 missed our pass mark (0.2 eV and 25%, with differences under 50% off and 85% right in sign). RPBE met it. Trends between faces are barely tested. No measured case had a halogen, a precursor or a large ligand, or was on Mo or a silicide.", "In all 26 whole reactions that were checked against tabulated enthalpies (of metal halides, carbonyls and RuO₄), all four methods put the way from the gaseous precursor to the film too far uphill, by a mean 1.6 to 1.9 eV a molecule (47% to 57% of the mean size). Their spread doesn't show this error, and how it's shared among the steps is unknown.", "A random 162 steps were searched again on PET-MAD alone, about three times as hard and from another seed. In rev-vdW-DF2 its top was over 0.1 eV lower (about 14% of a typical barrier) in 24, and that much higher in 11. Only 10 of the lower ones were converged saddles that lead to the products, and those were at most 0.5 eV lower.", "As a test of the program alone, VASP made r²SCAN+rVV10 single points on the same structures for 1099 steps of smaller fragments without spin. Its barriers differed from our DFT code's by a mean 0.004 eV (0.6% of their mean size), and by at most 0.03."], "outcome": "The top is a saddle that was converged on DFT's forces, with a negative curvature along its mode. DFT relaxations from its two sides gave the structures before and after it. Those could stop at 0.05 eV/Å, so either may be a shelf and no true minimum.", "top_above_the_reactants_eV": {"rev-vdW-DF2": 0.63, "r²SCAN+rVV10": 0.79, "optB88-vdW": 0.53, "RPBE": 0.47, "range": "0.32 eV, 53% of their mean size (0.26 eV without RPBE)"}, "top_above_the_free_molecule_eV": {"rev-vdW-DF2": -2.93, "r²SCAN+rVV10": -3.36, "optB88-vdW": -2.9, "RPBE": -0.95, "range": "2.41 eV, 95% of their mean size (0.46 eV without RPBE)", "signs": "agree"}, "reaction_energy_eV": {"rev-vdW-DF2": -0.31, "r²SCAN+rVV10": -0.26, "optB88-vdW": -0.36, "RPBE": -0.46, "range": "0.20 eV, 58% of their mean size (0.10 eV without RPBE)", "signs": "agree"}, "rates": {"about": "By transition-state theory, at kT/h over the highest in free energy of the top and the two sides, with no tunnelling, diffusion or count of equivalent paths. Where two fragments meet, a constant is per site, and is to be multiplied by both coverages. The adsorbate's atoms vibrate harmonically on a rigid slab, with imaginary modes and those under 50 cm⁻¹ raised to that, which understates the entropy of what is loosely bound.", "°C": [200, 300, 400], "forward": {"rev-vdW-DF2_zero_point_change_to_the_top_eV": -0.02, "rev-vdW-DF2_prefactor_over_the_top_at_300_°C_per_s": "2.2e+13", "log10_rate_constant_per_s": {"rev-vdW-DF2": [6.8, 8.0, 8.8], "r²SCAN+rVV10": [5.1, 6.6, 7.7], "optB88-vdW": [7.9, 8.9, 9.6], "RPBE": [8.5, 9.4, 10.1], "range": [3.4, 2.8, 2.4], "range_without_RPBE": [2.8, 2.3, 1.9]}}, "backward": {"rev-vdW-DF2_zero_point_change_to_the_top_eV": 0.0, "rev-vdW-DF2_prefactor_over_the_top_at_300_°C_per_s": "3.4e+12", "log10_rate_constant_per_s": {"rev-vdW-DF2": [2.5, 4.3, 5.5], "r²SCAN+rVV10": [1.4, 3.3, 4.7], "optB88-vdW": [3.1, 4.8, 5.9], "RPBE": [2.7, 4.4, 5.6], "range": [1.7, 1.5, 1.2], "range_without_RPBE": [1.7, 1.5, 1.2]}}, "from_the_gas": {"about": "Of an ideal gas that is trapped at every collision, and then either leaves or takes this step, on 15 sites a nm².", "collisions_per_site_and_s_at_10_Pa": [4400.0, 4000.0, 3700.0], "log10_chance_per_collision": {"rev-vdW-DF2": [0.0, 0.0, 0.0], "r²SCAN+rVV10": [0.0, 0.0, 0.0], "optB88-vdW": [0.0, 0.0, 0.0], "RPBE": [0.0, -0.2, -1.0], "range": [0.0, 0.2, 1.0], "range_without_RPBE": [0.0, 0.0, 0.0]}}}, "in_rev-vdW-DF2": {"apart": {"Ir(Me-amd)(CO)2*": "Ir to 3 Ir and 2 Si; N to 1 Si; C to 1 Ir and 1 Si; O to 1 Si", "Ir(Me-amd)(CO)*": "Ir to 3 Ir and 2 Si; N to 1 Si", "CO*": "C to 2 Ir"}, "along_the_path": {"before": {"eV_against_the_top_on_the_structures_mesh": -0.56, "parting_Ir1–C19_Å": 2.03, "bonded": "Ir to 3 Ir and 2 Si; N to 1 Si; C to 1 Ir"}, "top": {"eV_against_the_top_on_the_structures_mesh": 0.0, "parting_Ir1–C19_Å": 2.49, "bonded": "Ir to 3 Ir and 2 Si; N to 1 Si; C to 1 Ir"}, "after": {"eV_against_the_top_on_the_structures_mesh": -0.16, "parting_Ir1–C19_Å": 3.12, "bonded": "Ir to 4 Ir and 2 Si; N to 1 Si; C to 1 Ir"}}, "at_the_top": {"bonds_to_the_slab_Å": {"Ir1–Si(s)": [2.44, 2.84], "Ir1–Ir(s)": [2.75, 2.89, 3.0], "N6–Si(s)": [1.82], "C19–Ir(s)": [1.93]}, "own_bonds_Å": {"C2–N6": 1.47, "N6–C7": 1.36, "C7–C8": 1.5, "Ir1–N12": 2.15, "C7–N12": 1.33, "N12–C13": 1.47, "Ir1–C17": 1.84, "C17–O18": 1.16, "Ir1–C19": 2.49, "C19–O20": 1.17}, "bader_charge_e": -0.81, "bader_charges_e": {"Ir1": 0.14, "C2": 0.31, "N6": -1.39, "C7": 1.01, "C8": 0.01, "N12": -1.07, "C13": 0.31, "C17": 0.93, "O18": -1.11, "C19": 0.9, "O20": -1.12}, "work_function_eV": {"clean": 4.95, "with_it": 4.32}, "d_band_centre_of_the_bonded_atoms_when_clean_eV": -2.12, "largest_move_of_a_slab_atom_Å": 0.36, "wavenumbers_cm-1": "132i 53 57 61 63 76 82 93 109 123 132 146 212 221 242 263 268 275 319 395 400 421 422 463 507 514 521 539 644 826 963 994 1024 1086 1094 1108 1123 1153 1335 1354 1377 1409 1409 1428 1438 1442 1453 1460 1494 1891 1971 2912 2923 2926 2973 2994 3003 3028 3036 3076", "structure_Å": "Ir1 0.00 0.00 1.25; C2 3.69 -2.75 2.67; H3 3.26 -2.98 3.66; H4 4.76 -2.54 2.77; H5 3.58 -3.64 2.04; N6 2.96 -1.65 2.02; C7 2.75 -0.48 2.67; C8 3.63 -0.14 3.84; H9 3.14 0.51 4.56; H10 4.54 0.37 3.47; H11 3.97 -1.05 4.36; N12 1.86 0.41 2.24; C13 1.91 1.77 2.79; H14 1.37 1.83 3.75; H15 1.43 2.45 2.08; H16 2.94 2.12 2.94; C17 -0.84 0.27 2.86; O18 -1.35 0.45 3.90; C19 -1.47 -2.01 1.40; O20 -1.41 -2.71 2.33; Si(s) -0.08 0.05 -1.59; Ir(s) 0.64 -2.12 -0.78; Ir(s) 2.17 0.45 -0.60; Ir(s) -1.98 -1.17 -0.26; Si(s) -1.75 1.28 0.13; Si(s) 2.87 -1.74 0.20"}}, "run_times": ["a search for a fragment's poses with the learned potential PET-MAD (116 atoms): 2,002 s on 16 vCPUs (Intel Xeon).", "a search for a step's saddles with the learned potential PET-MAD (116 atoms): 1,951 s on 16 vCPUs (AMD EPYC).", "rev-vdW-DF2 search for a saddle and its ends in our DFT code, with the learned potential PET-MAD choosing the steps (116 atoms): 826 s on 16 vCPUs (AMD EPYC).", "rev-vdW-DF2 relaxation of a slab in our DFT code (96 atoms): 55 s on 16 vCPUs (AMD EPYC).", "rev-vdW-DF2 single point on a slab in our DFT code, with a search for lower electronic states, 3 runs (96 to 116 atoms): 29 to 337 s each on 16 vCPUs (AMD EPYC).", "r²SCAN+rVV10 single point on a slab in our DFT code, with a search for lower electronic states, 2 runs (96 to 116 atoms): 116 to 175 s each on 16 vCPUs (AMD EPYC).", "optB88-vdW single point on a slab in our DFT code, with a search for lower electronic states, 2 runs (96 to 116 atoms): 31 to 152 s each on 16 vCPUs (AMD EPYC, Intel Xeon).", "RPBE single point on a slab in our DFT code, with a search for lower electronic states, 2 runs (96 to 116 atoms): 21 to 62 s each on 16 vCPUs (AMD EPYC, Intel Xeon).", "searches for saddles and their ends with a learned potential, and not DFT (116 atoms): 40 s on one shared H100.", "rev-vdW-DF2 force constants of an adsorbate by finite differences in our DFT code, 4 runs (116 atoms): 616 to 1,634 s each on 16 vCPUs (AMD EPYC, Intel Xeon)."]}